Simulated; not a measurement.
{"series": "Core levels of the products of the adsorption of HCl on α-Al₂O₃(1-102)", "what_changes": "how the surface is ended", "about": "These values are gathered from the members' own records, and the series may have further members that aren't given here. A pair of members is compared in the methods that have both. The methods disagree on it if two put it in opposite orders, each by more than any stated margin, and it's otherwise too close to tell if one is within that margin. Signs are counted likewise. A percentage is null where the mean size is within the margin. Agreement between methods doesn't show that they're right.", "quantities": [{"quantity": "Cl 2p3/2 binding energy from the clean face's vacuum level, in eV", "methods_and_checks": ["Plane-wave PAW DFT in VASP 6.6.1, as the difference of total energies with and without a core hole, corrected on a surface for the hole's periodic images. Each functional takes the same structure, which r²SCAN+rVV10 in our DFT code relaxed, mostly from a learned potential's proposal. Each element's binding energies are tied to one measured line, so the functionals' agreement on their size shows little, and it's their changes between members that test them. The runs have a frozen core, and on our test molecules r²SCAN's 2p shifts of Al, Si, P and S were on average 6 to 7% larger than all-electron PySCF's, by up to 0.6 eV, and some metals' were off by as large a share or more. A small shift whose initial- and final-state parts nearly cancel can be off by a larger one. A member with unlike atoms of an element gives the sort that its note names. Unless the quantity names an element, that atom can be of another element from one member to the next, as the one that binds comes first. Outside metals each face has its own zero, its vacuum level, so a change of binding energy between faces includes that of their potentials, and spectra wouldn't show it as it stands. Members can differ in their site and coverage, and their own records have the known errors."], "members": [{"member": "bare α-Al₂O₃(1-102)", "note": "2p3/2 of Cl, bonded to Al of the surface; its sort is unchecked against measurements", "r²SCAN": 203.61, "HSE06": 203.56, "PBEsol": 203.68}, {"member": "hydroxylated α-Al₂O₃(1-102), with 4.1 terminal OH and 4.1 bridging OH per nm²", "note": "2p3/2 of Cl, bonded to Al of the surface; its sort is unchecked against measurements", "r²SCAN": 203.46, "HSE06": 203.43, "PBEsol": 203.46}], "agreement": {"margin": 0.1, "all methods": {"on_each_member's_sign": {"agree": 2, "disagree": 0}, "on_each_pair's_order": {"agree": 1, "disagree": 0}}, "HSE06 against r²SCAN": {"on_each_member's_sign": {"agree": 2, "disagree": 0}, "on_each_pair's_order": {"agree": 1, "disagree": 0}, "mean_difference": -0.04, "mean_absolute_difference_as_percent_of_the_mean_size": 0.0, "mean_absolute_difference_in_changes_between_members_as_percent_of_their_mean_size": 13.3}, "PBEsol against r²SCAN": {"on_each_member's_sign": {"agree": 2, "disagree": 0}, "on_each_pair's_order": {"agree": 1, "disagree": 0}, "mean_difference": 0.035, "mean_absolute_difference_as_percent_of_the_mean_size": 0.0, "mean_absolute_difference_in_changes_between_members_as_percent_of_their_mean_size": 46.7}}}, {"quantity": "shift from free HCl's Cl bonded to H, in eV", "methods_and_checks": ["Plane-wave PAW DFT in VASP 6.6.1, as the difference of total energies with and without a core hole, corrected on a surface for the hole's periodic images. Each functional takes the same structure, which r²SCAN+rVV10 in our DFT code relaxed, mostly from a learned potential's proposal. Each element's binding energies are tied to one measured line, so the functionals' agreement on their size shows little, and it's their changes between members that test them. The runs have a frozen core, and on our test molecules r²SCAN's 2p shifts of Al, Si, P and S were on average 6 to 7% larger than all-electron PySCF's, by up to 0.6 eV, and some metals' were off by as large a share or more. A small shift whose initial- and final-state parts nearly cancel can be off by a larger one. A member with unlike atoms of an element gives the sort that its note names. Unless the quantity names an element, that atom can be of another element from one member to the next, as the one that binds comes first. Outside metals each face has its own zero, its vacuum level, so a change of binding energy between faces includes that of their potentials, and spectra wouldn't show it as it stands. Members can differ in their site and coverage, and their own records have the known errors."], "members": [{"member": "bare α-Al₂O₃(1-102)", "note": "2p3/2 of Cl, bonded to Al of the surface; counted from free HCl's Cl bonded to H; its sort is unchecked against measurements", "r²SCAN": -3.78, "HSE06": -3.83, "PBEsol": -3.71}, {"member": "hydroxylated α-Al₂O₃(1-102), with 4.1 terminal OH and 4.1 bridging OH per nm²", "note": "2p3/2 of Cl, bonded to Al of the surface; counted from free HCl's Cl bonded to H; its sort is unchecked against measurements", "r²SCAN": -3.93, "HSE06": -3.96, "PBEsol": -3.93}], "agreement": {"margin": 0.1, "all methods": {"on_each_member's_sign": {"agree": 2, "disagree": 0}, "on_each_pair's_order": {"agree": 1, "disagree": 0}}, "HSE06 against r²SCAN": {"on_each_member's_sign": {"agree": 2, "disagree": 0}, "on_each_pair's_order": {"agree": 1, "disagree": 0}, "mean_difference": -0.04, "mean_absolute_difference_as_percent_of_the_mean_size": 1.0, "mean_absolute_difference_in_changes_between_members_as_percent_of_their_mean_size": 13.3}, "PBEsol against r²SCAN": {"on_each_member's_sign": {"agree": 2, "disagree": 0}, "on_each_pair's_order": {"agree": 1, "disagree": 0}, "mean_difference": 0.035, "mean_absolute_difference_as_percent_of_the_mean_size": 0.9, "mean_absolute_difference_in_changes_between_members_as_percent_of_their_mean_size": 46.7}}}, {"quantity": "shift from the substrate's own line, of a surface atom that the species has changed, in eV", "methods_and_checks": ["Plane-wave PAW DFT in VASP 6.6.1, as the difference of total energies with and without a core hole, corrected on a surface for the hole's periodic images. Each functional takes the same structure, which r²SCAN+rVV10 in our DFT code relaxed, mostly from a learned potential's proposal. Each element's binding energies are tied to one measured line, so the functionals' agreement on their size shows little, and it's their changes between members that test them. The runs have a frozen core, and on our test molecules r²SCAN's 2p shifts of Al, Si, P and S were on average 6 to 7% larger than all-electron PySCF's, by up to 0.6 eV, and some metals' were off by as large a share or more. A small shift whose initial- and final-state parts nearly cancel can be off by a larger one. A member with unlike atoms of an element gives the sort that its note names. Unless the quantity names an element, that atom can be of another element from one member to the next, as the one that binds comes first. Outside metals each face has its own zero, its vacuum level, so a change of binding energy between faces includes that of their potentials, and spectra wouldn't show it as it stands. Members can differ in their site and coverage, and their own records have the known errors."], "members": [{"member": "bare α-Al₂O₃(1-102)", "note": "2p3/2 of surface Al bonded to 5 O, and to Cl of the species; its sort is unchecked against measurements", "r²SCAN": 0.07, "HSE06": 0.11, "PBEsol": 0.08}, {"member": "hydroxylated α-Al₂O₃(1-102), with 4.1 terminal OH and 4.1 bridging OH per nm²", "note": "2p3/2 of surface Al bonded to 5 O, and to Cl of the species; its sort is unchecked against measurements", "r²SCAN": 0.44, "HSE06": 0.46, "PBEsol": 0.42}], "agreement": {"margin": 0.1, "all methods": {"on_each_member's_sign": {"agree": 1, "disagree": 0, "too_close_to_tell": 1}, "on_each_pair's_order": {"agree": 1, "disagree": 0}}, "HSE06 against r²SCAN": {"on_each_member's_sign": {"agree": 1, "disagree": 0, "too_close_to_tell": 1}, "on_each_pair's_order": {"agree": 1, "disagree": 0}, "mean_difference": 0.03, "mean_absolute_difference_as_percent_of_the_mean_size": 11.8, "mean_absolute_difference_in_changes_between_members_as_percent_of_their_mean_size": 5.4}, "PBEsol against r²SCAN": {"on_each_member's_sign": {"agree": 1, "disagree": 0, "too_close_to_tell": 1}, "on_each_pair's_order": {"agree": 1, "disagree": 0}, "mean_difference": -0.005, "mean_absolute_difference_as_percent_of_the_mean_size": 5.9, "mean_absolute_difference_in_changes_between_members_as_percent_of_their_mean_size": 8.1}}}]}